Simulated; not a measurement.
{"formula": "Ca2AgGa4Al3", "space_group": "P-4m2", "property": "plasma frequency and Fermi velocity", "method": {"name": "r²SCAN", "program": "The DFT code and BoltzTraP2 26.3.1", "known_error": "In our tests on 28 metals, its plasma frequencies missed the measured ones by 13% in the median and were mostly too high, most of all in the magnets Fe and FeSn, at 1.7 and 2.6 times the measured."}, "notes": ["BoltzTraP2 interpolated the bands from 1656 irreducible k-points. The sums over the Fermi surface are at 300 K, without spin–orbit coupling. The plasma frequency is Drude's, unscreened. All electrons are taken to have one mean free path λ, which isn't calculated. Correlations that make electrons heavier are left out."], "values": {"plasma_frequency_eV": 4.57, "rms_fermi_velocity_1e5_m_per_s": 8.37, "resistivity_times_mean_free_path_1e-16_ohm_m2": 20.6, "lowest_plasma_frequency_eV": 2.25, "highest_plasma_frequency_eV": 5.37, "resistivity_times_mean_free_path_along_best_axis_1e-16_ohm_m2": 15.2, "resistivity_times_mean_free_path_along_worst_axis_1e-16_ohm_m2": 71.9}, "structure": {"cell": {"a": 4.256, "c": 11.091}, "sites": [["Ca", "2g", 0, 0.5, 0.2491], ["Ag", "1a", 0, 0, 0], ["Ga", "1c", 0.5, 0.5, 0.5], ["Ga", "1d", 0, 0, 0.5], ["Ga", "2g", 0, 0.5, 0.8603], ["Al", "1b", 0.5, 0.5, 0], ["Al", "2g", 0, 0.5, 0.6358]], "relaxed_in": "r²SCAN", "starting_structure": "a calculated one from the Alexandria database"}, "ground_state": {"method": "r²SCAN", "program": "dft", "energy_above_hull_meV_per_atom": 39, "magnetic_order": "none"}, "notes_on_the_results": {"notes": ["The plasma frequency is 5.37 eV in the ab plane and 2.25 along c, with a root mean square of 4.57. On their own k-mesh, these sums have 0.23 states per eV and atom at the Fermi level.", "The resistivity times λ is 15.2 × 10⁻¹⁶ Ω m² in the ab plane and 71.9 along c, with a harmonic mean of 20.6."]}, "run_times": {"this_property": ["r²SCAN single point with band energies (10 atoms, 256 k-points, bands at 50 k-points): 26 s on 4 vCPUs (AMD EPYC).", "r²SCAN single point with band energies, 8 runs (10 atoms, 256 k-points): from 15 s (bands at 105 k-points) to 51 s (bands at 1,656 k-points) on 16 vCPUs (AMD EPYC), summing to 3.0 min.", "BoltzTraP2, band interpolation and Boltzmann transport, 5 runs (10 atoms, 4 bands): from 4 s (50 irreducible k-points) to 29 s (1,656 irreducible k-points) on 4 vCPUs (AMD EPYC), summing to 60 s.", "Together these used 53 vCPU-minutes."]}}